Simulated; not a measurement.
{"formula": "Zn", "space_group": "P6_3/mmc", "property": "a first look at the phonon spectrum and its stability", "method": {"name": "harmonic phonons in a learned potential, starting from the crystal as relaxed in r²SCAN", "program": "the learned potential PET-OMAD", "settings": {"potential": "PET-OMAD"}, "run_in": "PET-OMAD", "by_quantity": ["standard entropy: PET-OMAD, harmonic, on a structure that the potential relaxed and DFT didn't, at 298 K", "heat capacity: PET-OMAD, harmonic, at constant volume, on a structure that the potential relaxed and DFT didn't, at 298 K", "highest phonon at Γ without LO–TO splitting: PET-OMAD, harmonic, on a structure that the potential relaxed and DFT didn't"], "in_general": "The potential, and not DFT, relaxes the crystal. Force constants come from moving each atom in a supercell. A potential has no electric fields or spins, so the LO–TO splitting is missing. In PET-MAD, 14 of 217 non-magnetic crystals known at room temperature have imaginary modes, and nine in ten of the stable ones' entropies lie within 8% of measured ones (CRC Handbook; Robie and Hemingway, 1995). The potential gives the forces, and no DFT is run. Our own scripts relax the crystal, and find the force constants and frequencies at the calculated wavevectors. phonopy interpolates, and the scripts sum over its modes."}, "notes": ["Dispersion: every mode's frequency in cm⁻¹ along three lines from Γ, in the reciprocal axes of the conventional cell, up to the wave that doubles the primitive cell. A point with * is interpolated. On a superlattice under 10 Å across, a low mode with * can be off by half or more, as one was in HfVGe."], "structure": {"cell": {"a": 2.623, "c": 4.812}, "sites": [["Zn", "2c", "1/3", "2/3", 0.25]], "relaxed_in": "r²SCAN", "starting_structure": "a measured one from the Crystallography Open Database"}, "values": {"has_no_imaginary_phonon_by_a_learned_potential": true, "lowest_optical_phonon_at_Γ_(negative_if_imaginary)_by_a_learned_potential_in_cm⁻¹": 67, "highest_phonon_at_Γ_without_the_LO_shift_by_a_learned_potential_in_cm⁻¹": 159, "lowest_phonon_among_the_waves_that_double_the_cell_(negative_if_imaginary)_by_a_learned_potential_in_cm⁻¹": 51, "most_imaginary_phonon_(negative_or_0_if_there_is_none)_by_a_learned_potential_in_cm⁻¹": 0, "top_of_the_phonon_spectrum_by_a_learned_potential_in_cm⁻¹": 216, "mean_phonon_frequency_by_a_learned_potential_in_cm⁻¹": 118, "ratio_of_the_lowest_phonon_gap's_upper_edge_to_its_lower_(1_if_there_is_no_gap)_by_a_learned_potential": 1, "zero-point_energy_by_a_learned_potential_in_meV_per_atom": 21.9, "vibrational_entropy_at_298_K_by_a_learned_potential_in_J/(K·mol_of_atoms)": 42.3, "harmonic_heat_capacity_at_298_K_by_a_learned_potential_in_J/(K·mol_of_atoms)": 24.2}, "notes_on_the_results": {"notes": ["Harmonic phonons in the learned potential PET-OMAD, which learned PBEsol, from moving each atom in a supercell at least 9 Å across. The potential itself relaxed the crystal, to 14.18 Å³ per atom, and every value here is for that structure, which DFT didn't relax.", "Stability: no mode is imaginary at the wavevectors that were calculated, and the interpolation finds none between them, though it can miss a weak instability to a uniform strain.", "At Γ the optical modes are at 67 (×2) and 159 cm⁻¹. The whole spectrum's top is 216 cm⁻¹.", "On the zone's boundary, where a wave doubles the cell, the lowest mode at each point is 51 cm⁻¹ at A, 54 cm⁻¹ at M and 73 cm⁻¹ at L. The softest moves the atoms mostly perpendicular to c.", "The spectrum has no gap wider than 6 cm⁻¹.", "The mean frequency is 118 cm⁻¹. At 298 K the root-mean-square displacement along one axis, averaged over all directions, is 0.142 Å. On a superlattice under 10 Å across they may be off by 5% or more, since it has few of the long waves on which they rest.", "The zero-point energy is 21.9 meV per atom, and the vibrational free energy, with it, is −51 meV per atom at 298 K, −213 at 600 K and −488 at 1000 K. At 298 K the entropy is 42.3 and the heat capacity at constant volume 24.2 J/(K·mol of atoms), which is 97% of 3R. These leave out anharmonicity, thermal expansion and any part of the electrons or spins.", "Along (ζ, 0, 0), ζ = 0: 0 (×3), 67 (×2), 159; ζ = 1/8*: 17, 26, 76, 79, 103, 151; ζ = 1/4*: 31, 63, 95, 130, 146, 160; ζ = 3/8*: 44, 97, 102, 113, 190, 201; ζ = 1/2: 54, 84, 111, 120, 205, 216.", "Along (ζ, ζ, 0), ζ = 0: as above; ζ = 1/6: 31, 82, 105, 121, 164, 164; ζ = 1/4*: 32, 81, 128, 142, 184, 193; ζ = 1/3: 44 (×2), 161, 169 (×2), 184; ζ = 1/2: 54, 84, 111, 120, 205, 216.", "Along (0, 0, ζ), ζ = 0: as above; ζ = 1/8*: 15 (×2), 22, 66 (×2), 155; ζ = 1/4*: 29 (×2), 46, 63 (×2), 142; ζ = 3/8*: 41 (×2), 58 (×2), 71, 122; ζ = 1/2: 51 (×4), 97 (×2)."]}, "run_times": {"this_calculation": ["The learned potential PET-OMAD, relaxation, and finite-displacement phonons in a supercell (48 atoms, 12 displacements): 9 s on 4 vCPUs (AMD EPYC).", "phonopy, phonon spectrum and thermal properties from given force constants (2 atoms): 1 s on 4 vCPUs (Intel Xeon).", "phonopy, phonon dispersion from given force constants (2 atoms): 1 s on 4 vCPUs (Intel Xeon).", "Together these used 44 vCPU-seconds."]}}